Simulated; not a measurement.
{"formula": "Ba5Zn3", "space_group": "P4/mmm", "property": "relaxed structure and formation energy", "method": {"name": "r²SCAN+rVV10", "program": "dft", "known_error": "On layered crystals in our tests, it missed measured formation enthalpies by 0.08 eV per atom and volumes by 1.9% on average. Its competing phases and elements may have used any of our builds. Put on one zero, their energies agreed within 0.13 meV per atom in nine of ten, but about one magnetic run in fifty ended in another state."}, "notes": ["A learned potential took the relaxation's first steps, and DFT finished it. No distortion of lower symmetry was looked for, except any that an order of spins or orbitals brings, so the crystal may be unstable against one.", "The hull is built from a list of measured and predicted phases of these elements, in the same method. Most of those were relaxed by a learned potential and then loosely by DFT, which in a few left the potential's cell as it was.", "The states at the Fermi level are averaged over about 0.1 eV.", "A label such as Ba1 counts that element's sites, in the structure's order.", "The formation energy is relative to bcc Ba and hcp Zn."], "caution": "Some of these results are doubtful; see the notes after them.", "structure": {"cell": {"a": 4.096, "c": 19.088}, "sites": [["Ba", "1a", 0, 0, 0], ["Ba", "2g", 0, 0, 0.2053], ["Ba", "2h", 0.5, 0.5, 0.4008], ["Zn", "1b", 0, 0, 0.5], ["Zn", "2h", 0.5, 0.5, 0.1082]], "relaxed_in": "r²SCAN+rVV10", "before_relaxation": {"source": "a calculated one from the Alexandria database", "space_group": "P4/mmm", "cell": {"a": 4.157, "c": 19.221}, "sites": [["Ba", "1a", 0, 0, 0], ["Ba", "2g", 0, 0, 0.208], ["Ba", "2h", 0.5, 0.5, 0.3989], ["Zn", "1b", 0, 0, 0.5], ["Zn", "2h", 0.5, 0.5, 0.1107]]}}, "values": {"formation_energy_eV_per_atom": -0.143, "energy_above_hull_meV_per_atom": 11, "cohesive_energy_eV_per_atom": 2.17, "band_gap_eV": 0.0, "states_at_fermi_level_per_eV_per_atom": 1.03, "unenhanced_sommerfeld_coefficient_mJ_per_K2_per_mol_of_atoms": 2.44, "density_g_per_cm3": 4.58, "volume_Å3_per_atom": 40.03, "magnetic_order": "none", "dimensions_of_bonding": 2, "is_polar": false, "nearest_neighbours_Å": {"Ba–Zn": 3.44}, "neighbours": {"Ba1": "8 Zn at 3.56 Å and 6 Ba (2 at 3.92 and 4 at 4.10 Å)", "Ba2": "4 Zn at 3.44 Å and 5 Ba (1 at 3.92 and 4 at 4.10 Å)", "Ba3": "4 Zn at 3.46 Å and 5 Ba (1 at 3.79 and 4 at 4.10 Å)", "Zn1": "8 Ba at 3.46 Å [cube]", "Zn2": "8 Ba (4 at 3.44 and 4 at 3.56 Å) [cube]"}, "lowest_mixture_of_other_formulas": [{"formula": "Ba2Zn", "space_group": "I4/mmm", "share_of_atoms": 0.844, "formation_energy_eV_per_atom": -0.144, "structure_is_from": "the Materials Project"}, {"formula": "Ba2Zn3", "space_group": "Immm", "share_of_atoms": 0.156, "formation_energy_eV_per_atom": -0.208, "structure_is_from": "Alexandria"}], "energy_above_that_mixture_meV_per_atom": 11}, "notes_on_the_results": {"notes": ["The strongest bonds, judged by their lengths, form layers, and the shortest contact between those is Ba–Ba at 4.72 Å.", "Learned potentials relaxed some other structures of this formula and put them higher, and DFT didn't calculate them, so one may still be lower. The nearest is in space group I4/mcm, and is estimated to lie about 40 meV per atom higher.", "The relaxed crystal is itself among the listed phases, one from Alexandria.", "No lower state came from starting with parallel spins."]}, "run_times": {"relaxation_and_ground_state": ["The learned potential PET-MAD, first guess at the structure, which DFT may not use (8 atoms): 11 s on 4 vCPUs (AMD EPYC).", "r²SCAN+rVV10 single point, 4 runs (8 atoms): from 10 s (98 k-points, light settings) to 40 s (32 k-points, spin-polarised) on 4 vCPUs (AMD EPYC), summing to 97 s.", "r²SCAN+rVV10 relaxation, 2 runs (8 atoms): 12 s (128 k-points, 6 steps) and 14 s (288 k-points, 4 steps) on 16 vCPUs (AMD EPYC).", "r²SCAN+rVV10 single point with band energies (8 atoms, 144 k-points, bands at 96 k-points): 10 s on 16 vCPUs (AMD EPYC).", "Together these used 17 vCPU-minutes."]}}